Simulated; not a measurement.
{"film": "amorphous Si₄O₅N₂", "guest": "Pb", "charge": "0", "method": "Plane-wave PAW DFT in our DFT code, at Γ, in fixed periodic cells with one added atom of the guest. Many starts were proposed by a learned potential, and r²SCAN found every structure here, with a cutoff of 330 eV, coarse grids and a held total spin. Energies are single points at those structures, with a free spin and the program's search for lower electronic states, in r²SCAN, r²SCAN+rVV10 and PBEsol at 570 eV, and in HSE06 and DD-PBE0 at 510 eV. (The cutoffs are smooth, and the program's warnings quote their upper ends, 10% higher.) Another method may prefer another site, spin or path than r²SCAN's. DD-PBE0 is PBE0 with 1/ε∞ of exact exchange, here 0.39. A full shell with a wide gap was tested for a magnetic state only in r²SCAN. There is no spin–orbit coupling, and no thermal or zero-point term. A cell's highest filled and lowest empty Kohn–Sham levels are given where they lie at the guest, shifted for its images, which can put them outside the gap.", "cells": "The film is modelled by 6 periodic cells, with no surface, which were chosen from 32 for a low energy, a wide gap and few dangling bonds. First learned NEP potentials quenched them from the melt at a median rate of about 4 K/ps and a chosen density, with springs against gas molecules, and the learned PET-MAD-S 1.6 annealed those. r²SCAN, in an earlier build of our DFT code, then aged each by keeping whichever of over 100 local disturbances lowered it, and r²SCAN+rVV10 relaxed it to zero stress. This record uses 2 of them.", "check_against_measurements": "This film and charge haven't been checked. In the method's main check, which it missed, singly charged ions' barriers in SiO₂ and As₂Se₃ were about a quarter too low. Six looser comparisons were from 56% too low to 31% too high, and four disputed or doubtful measurements were missed by factors of 2 to 9.", "known_errors": "Cells' barriers scatter by a median 21% of their mean. A missed chain leaves a barrier too high, and a missed site too low. Searched twice as hard from another seed, 11 barriers under 2.8 eV moved by a mean of 7% (37% at worst). Higher ones are usually too high: 11 moved by a mean of 12% (39% at worst), mostly downwards. The RPA, at r²SCAN's structures, differed from 113 full shells' barriers by a mean of 4%, and VASP's r²SCAN from 14 barriers by 1%. In cells four times as large, 9 barriers at charge +1 moved by a mean of 1.4%, and 3 other saddles weren't found again. Real films have rarer and deeper traps, and other defects, than a few small cells do.", "film_alone": {"atoms_in_a_cell": {"N": 20, "O": 50, "Si": 40}, "density_g_per_cm3": 2.5, "r²SCAN_permittivity_at_Γ_as_a_median_of_three_cells": {"static": 4.71, "optical": 2.55}, "gap_at_Γ_eV": {"r²SCAN": 4.7, "r²SCAN+rVV10": 4.6, "PBEsol": 4.09, "HSE06": 5.65, "DD-PBE0": 7.7}}, "definitions": "A cell's barrier is the highest top on the lowest chain of hops found that takes the guest from its lowest site to a site at least 10 Å away, and counts from the lowest site. The search, in r²SCAN, pulled the guest from the low sites in many directions, ran elastic bands between some of them, converged the saddles that mattered, and relaxed to both sides of each. The other methods were run only at the first site and r²SCAN's one or two highest tops, so they can miss their own highest. It's that atom's own barrier, with no field and no other defect. The charge is the whole cell's, and the barrier has no correction for its images. The film's strain energy is that of its atoms as they stand, with the guest taken away, over the untouched film. Its lasting change compares the last site with the first, each emptied and relaxed. Two of the film's atoms count as bonded up to 0.33 Å over their covalent radii's sum, unless both are Si, Ge, B or P and they share two or more N, O or C neighbours. A bond is listed as broken or made only if their distance also changes by over 0.5 Å, and a metal's contacts with metals, Si or Ge aren't listed.", "this_charge's_mean_energy_over_the_stablest_at_mid-gap_eV": {"r²SCAN": 0.0, "HSE06": 0.03}, "mean_barrier_eV": {"r²SCAN": 3.28, "r²SCAN+rVV10": 3.27, "PBEsol": 3.02, "HSE06": 3.31, "DD-PBE0": 3.45}, "methods_spread_percent_of_r²SCAN's": 13, "methods_agree_on_the_cells'_order": true, "rates": {"about": "log₁₀ of the rate a second of such a move, from each method's mean barrier, with an assumed prefactor of 10¹³ a second, no field, and the film and the charge unchanged. An error of 0.2 eV is 1.5 powers of ten at 400 °C.", "100 °C": {"r²SCAN": -31.3, "r²SCAN+rVV10": -31.2, "PBEsol": -27.8, "HSE06": -31.7, "DD-PBE0": -33.6, "r²SCAN's_slowest_and_fastest_cells": [-38.3, -24.2]}, "400 °C": {"r²SCAN": -11.6, "r²SCAN+rVV10": -11.5, "PBEsol": -9.6, "HSE06": -11.8, "DD-PBE0": -12.8, "r²SCAN's_slowest_and_fastest_cells": [-15.4, -7.6]}}, "by_cell": {"cell 1": {"search": "145 pulls and 8 bands met 44 sites and 6 converged saddles, in 4,513 force calls, of which the last 3,755 gained little or nothing.", "barrier_eV": {"r²SCAN": 2.75, "r²SCAN+rVV10": 2.77, "PBEsol": 2.64, "HSE06": 2.76, "DD-PBE0": 2.87}, "r²SCAN": {"lowest_site": {"film's_bonds_changed": {"broken": {"Si–N": 1}, "made": {"Si–Si": 1}}, "neighbours_Å": "N 2.18", "guest's_Bader_charge_e": 1.34, "cell's_moment_μB": 0, "lowest_empty_level": {"over_the_film's_valence_edge_eV": 3.52, "share_on_the_guest": 0.61}, "film's_strain_energy_eV": 5.37, "atoms_within_3.6_Å_of_the_guest_xyz": "N -1.13 -1.59 0.97; O -0.65 0.22 2.70; N -0.17 -1.51 -2.45; N -1.32 1.33 -2.42; O 2.06 2.12 0.98; Si -1.34 -1.29 2.67; O -2.87 1.55 -0.34; Si -0.87 -0.15 -3.29; Si -2.28 -2.62 0.30; O 2.49 -1.79 -1.78"}, "highest_top": {"distance_from_the_lowest_site_Å": 6.7, "film's_bonds_changed_since_then": "none", "neighbours_Å": "N 2.52, N 2.58", "cell's_moment_μB": 0, "lowest_empty_level": {"over_the_film's_valence_edge_eV": 2.04, "share_on_the_guest": 0.67}, "film's_strain_energy_eV": 6.8, "atoms_within_3.6_Å_of_the_guest_xyz": "N 0.25 2.03 1.47; N 2.45 0.72 0.31; Si 1.73 2.36 0.62; O -2.32 1.34 1.37; O -2.80 0.69 -0.98; O -1.35 -0.43 -2.70; O 1.17 2.74 -0.86; O 1.86 -0.98 2.51; Si -1.41 2.71 1.26; Si 3.04 -0.59 1.43"}, "hops": [{"top_eV": 2.75, "neighbours_at_the_top_Å": "N 2.52, N 2.58", "next_site_eV": 1.31, "neighbours_there_Å": "O 2.15, O 2.56, O 2.56", "guest_moves_Å": 8.4, "film's_largest_move_Å": 0.6, "lesser_sites_passed": 3}, {"top_eV": 2.19, "neighbours_at_the_top_Å": "O 2.36, O 2.50, O 2.69", "next_site_eV": 2.17, "neighbours_there_Å": "O 2.43, O 2.60, O 2.66", "guest_moves_Å": 2.0, "film's_largest_move_Å": 0.5}], "film's_bonds_changed_at_the_end": "none", "lasting_change_in_the_film_eV": 0.0}}, "cell 2": {"search": "8 paths that a learned potential proposed, 406 pulls (19 of them drawing together atoms of the film that had lost a bond) and 26 bands met 75 sites and 34 converged saddles, in 12,338 force calls, of which the last 7,432 gained little or nothing.", "barrier_eV": {"r²SCAN": 3.8, "r²SCAN+rVV10": 3.76, "PBEsol": 3.4, "HSE06": 3.86, "DD-PBE0": 4.03}, "r²SCAN": {"lowest_site": {"film's_bonds_changed": {"broken": {"Si–N": 1}}, "neighbours_Å": "N 2.29, Si 2.65", "guest's_Bader_charge_e": 0.91, "cell's_moment_μB": 0, "highest_filled_level": {"over_the_film's_valence_edge_eV": 1.29, "share_on_the_guest": 0.28}, "lowest_empty_level": {"over_the_film's_valence_edge_eV": 3.61, "share_on_the_guest": 0.51}, "film's_strain_energy_eV": 2.98, "atoms_within_3.6_Å_of_the_guest_xyz": "N -2.17 0.73 -0.10; Si 0.77 2.17 1.32; O -0.57 1.94 -1.94; O 2.06 -0.86 1.74; O 1.86 -2.26 -0.39; Si -2.11 1.89 -1.28; O -1.15 -2.66 1.28; N 0.06 -1.93 -2.54; Si -3.13 -0.65 -0.07; O 1.22 1.43 2.71; N 2.03 1.72 -2.16; O 2.02 2.78 0.47; Si 1.68 -2.31 -2.00; Si 2.91 -1.91 0.80; N -2.78 -1.79 -1.39; Si 0.60 1.77 -3.07"}, "highest_top": {"distance_from_the_lowest_site_Å": 6.8, "film's_bonds_changed_since_then": {"broken": {"Si–N": 1}, "made": {"Si–N": 1}}, "neighbours_Å": "O 2.37, Si 2.53, O 2.60", "guest's_Bader_charge_e": 0.89, "cell's_moment_μB": 0, "highest_filled_level": {"over_the_film's_valence_edge_eV": 2.01, "share_on_the_guest": 0.28}, "lowest_empty_level": {"over_the_film's_valence_edge_eV": 3.62, "share_on_the_guest": 0.55}, "film's_strain_energy_eV": 3.89, "atoms_within_3.6_Å_of_the_guest_xyz": "O -0.56 -1.58 -1.67; Si -0.58 -1.49 1.97; O 0.08 1.80 1.88; O -2.16 -1.12 1.29; O 1.54 2.25 -0.50; N 0.46 -2.96 0.35; Si -0.70 -0.55 -2.92; Si 0.92 2.82 0.90; O -1.88 0.48 -2.47; O 3.17 0.55 0.26; Si 0.20 -3.01 -1.27; O -0.36 -0.45 3.27; O 0.62 0.31 -3.26; Si -0.69 1.10 3.19; O 2.25 -1.82 1.99; Si 2.97 1.62 -0.97"}, "hops": [{"top_eV": 3.18, "neighbours_at_the_top_Å": "N 2.49, O 2.62, Si 2.68, N 2.69, Si 2.78", "next_site_eV": 0.23, "neighbours_there_Å": "N 2.29, Si 2.70", "guest_moves_Å": 0.6, "film's_largest_move_Å": 1.9}, {"top_eV": 1.91, "neighbours_at_the_top_Å": "N 2.25, Si 2.52, O 2.70", "next_site_eV": 1.36, "neighbours_there_Å": "N 2.43, O 2.59, Si 2.60", "guest_moves_Å": 3.4, "film's_largest_move_Å": 0.6, "lesser_sites_passed": 1}, {"top_eV": 3.52, "neighbours_at_the_top_Å": "N 2.53, O 2.56, O 2.58, O 2.66, O 2.68, Si 2.84", "next_site_eV": 2.97, "neighbours_there_Å": "O 2.45, N 2.52, O 2.56, Si 2.58", "guest_moves_Å": 2.2, "film's_largest_move_Å": 1.3}, {"top_eV": 3.8, "neighbours_at_the_top_Å": "O 2.37, Si 2.53, O 2.60", "next_site_eV": 2.19, "neighbours_there_Å": "O 2.54, O 2.65, Si 2.73", "guest_moves_Å": 3.4, "film's_largest_move_Å": 0.8, "lesser_sites_passed": 1}, {"top_eV": 3.29, "neighbours_at_the_top_Å": "O 2.38, O 2.52, Si 2.56", "next_site_eV": 2.27, "neighbours_there_Å": "O 2.13, Si 2.55, O 2.65, Si 2.96", "guest_moves_Å": 2.2, "film's_largest_move_Å": 1.3}], "film's_bonds_changed_at_the_end": {"broken": {"Si–O": 1}, "made": {"Si–N": 1}}, "lasting_change_in_the_film_eV": 0.0}}}, "run_times": ["further relaxations at one charge, in r²SCAN at the searches' cutoff, in our DFT code, 2 runs (111 atoms): 62 to 81 s each on one H100.", "a stretch of the search for hops, in r²SCAN at the searches' cutoff, in our DFT code, 3 runs (111 atoms): 368 to 1,005 s each on one H100.", "single points in r²SCAN, with the search for lower states, in our DFT code, 5 runs (110 to 111 atoms): 234 to 957 s each on 8 vCPUs (AMD EPYC 9755).", "single points in r²SCAN, then r²SCAN+rVV10, then PBEsol, with the search for lower states, in our DFT code, 4 runs (111 atoms): 149 to 284 s each on 8 vCPUs (AMD EPYC 9755).", "single points in HSE06, then DD-PBE0, with the search for lower states, in our DFT code, 4 runs (111 atoms): 27 to 37 s each on one H100.", "relaxations of the film with the guest taken out, in r²SCAN at the searches' cutoff, in our DFT code, 2 runs (110 atoms): 266 to 370 s each on 4 vCPUs (AMD EPYC 9755).", "searches for saddles and their ends with a learned potential, and not DFT, 2 runs (111 atoms): 197 to 208 s each on one shared H100.", "saddles from proposed paths, in r²SCAN at the searches' cutoff, in our DFT code (111 atoms): 124 s on one H100.", "bands that could complete a lower chain, in r²SCAN at the searches' cutoff, in our DFT code (111 atoms): 75 s on one H100."]}